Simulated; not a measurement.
{"formula": "FeC6O2N6H8", "space_group": "C2/m", "property": "magnetic ordering temperature, exchange couplings and magnons", "method": {"name": "r²SCAN+rVV10 fit to collinear orders' energies, with a classical Monte Carlo", "program": "The DFT code and UppASD 6.0.2", "known_error": "On insulators in our tests, it came within a quarter of the measured ordering temperature for 8 of 17, and was mostly too high."}, "notes": ["These values belong to the calculated collinear order, which may well not be the real one, and another order would have others.", "The couplings are from the energies of collinear orders, with the relaxed crystal held. 10 runs were made, in cells of up to 46 atoms. The k-meshes have 24 points.", "The Curie–Weiss temperature is much rougher than an ordering temperature, and can have the wrong sign where couplings compete.", "A coupling's neighbours are the number of such pairs that an atom of its first site has, on average.", "With the same couplings, quantum spins S would have mean-field and Curie–Weiss temperatures (S + 1)/S times as large as these classical ones.", "For Cr, Mn, Fe and Ni, r²SCAN's couplings are about 1.2 to 2.2 times too strong (judging by Alaei et al., arXiv:2504.15764). Classical spins order too low, which partly hides that in the temperature.", "The remaining notes are on the crystal's structure and ground state.", "Without a U, the gap in r²SCAN+rVV10 of a compound with moments on an open d shell can be several times too narrow.", "r²SCAN+rVV10 can choose the wrong magnetic order, or give one to a crystal that really has none."], "caution": "Some of these results are doubtful; see the notes after them.", "structure": {"cell": {"a": 11.922, "b": 7.385, "c": 6.346, "beta": 120}, "sites": [["Fe", "2a", 0, 0, 0], ["C", "4i", 0.2325, 0, 0.8823], ["C", "8j", 0.0831, 0.3473, 0.353], ["O", "4i", 0.1869, 0, 0.0523], ["N", "4i", 0.3758, 0, 0.5308], ["N", "8j", 0.0518, 0.2045, 0.264], ["H", "4i", 0.148, 0, 0.7003], ["H", "4i", 0.259, 0, 0.2216], ["H", "8j", 0.2097, 0.3786, 0.0936]], "relaxed_in": "r²SCAN+rVV10", "starting_structure": "a measured one from the Crystallography Open Database"}, "values": {"neel_temperature_K": null, "mean_field_temperature_K": 6.2, "curie_weiss_temperature_K": -4.7, "model_keeps_the_order": null, "magnon_bandwidth_meV": null, "mean_spins_with_what_they_induce_μB": {"Fe": 4.0}, "chief_couplings": [{"pair": "Fe–Fe", "distance_Å": 7.01, "neighbours": 4, "spins": "half opposed", "J_meV": 0.0}, {"pair": "Fe–Fe", "distance_Å": 7.18, "neighbours": 4, "spins": "half opposed", "J_meV": 0.09}, {"pair": "Fe–Fe", "distance_Å": 7.39, "neighbours": 2, "spins": "opposed", "J_meV": -0.8}]}, "ground_state": {"method": "r²SCAN+rVV10", "program": "dft", "energy_above_hull_meV_per_atom": 306, "magnetic_order": "antiferromagnetic"}, "notes_on_the_results": {"notes": ["They are fitted to E = −Σ J e·e over pairs of unit vectors, so a positive J favours parallel spins. There are 4 couplings, out to 7.4 Å, which take in those of longer bonds. Of the couplings, 1 is too small to tell from none, and taken as none. The fit misses the energies by 0.00 meV per spin, where those energies span 1.8 meV per spin.", "All of one atom's couplings add up to: Fe +1.60 meV. In such a sum each counts as positive where it favours this order. In the model, parallel spins lie 1.4 meV per spin above this order, with the structure held.", "Cooled in UppASD, the model ends in a spiral or canted state, under 0.01 meV per spin below this order. That gain is 0.6% of the cooled state's energy. In that state the Fe–Fe pairs at 7.18 Å that are opposed in this order have a mean cosine of −0.09, and the Fe–Fe pairs at 7.18 Å that are parallel in this order have a mean cosine of +0.17. The gain is under twice what the fit misses its own energies by, so it doesn't show which state is really lower.", "In a classical Monte Carlo (UppASD) the cooled state orders at 0.43 K, against 6.2 K in mean field. Since that state isn't the collinear order that was calculated, only the mean-field figure, which is nearly the same for both, is given as a value. In two directions or three the order has next to no stiffness against a slow twist, since its couplings are weak there, or cancel. The Monte Carlo's figure then rests on what little holds the order together, and on the shape of the sample that was simulated, so it isn't given as a value. Whether and where the real crystal orders would also depend on quantum fluctuations and on the anisotropy, which is left out."]}, "run_times": {"this_property": ["r²SCAN+rVV10 single point, 10 runs (46 atoms, 24 k-points, spin-polarised): 10 to 21 s each on 16 vCPUs (AMD EPYC), summing to 2.5 min.", "UppASD, classical Heisenberg Monte Carlo temperature scan with the model's ground state and spin waves (2 spins and 10 couplings per cell, supercells of some thousands of spins): 22 s on 16 vCPUs (Intel Xeon).", "Together these used 45 vCPU-minutes."]}}